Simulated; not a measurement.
{"formula": "HgCdS2", "space_group": "R3m", "property": "Seebeck coefficient against doping and temperature", "of": {"carriers": "holes"}, "method": {"name": "Boltzmann equation at a constant relaxation time, on r²SCAN's bands with spin–orbit coupling and without rVV10", "program": "The DFT code and BoltzTraP2 26.3.1", "known_error": "In our tests on 18 doped crystals with gaps under 1 eV in r²SCAN, it missed 76 measured coefficients by 24 μV/K in the median, and nine in ten by under 100."}, "notes": ["BoltzTraP2 interpolated the bands from 242 k-points that symmetry leaves distinct, and misses further points near the edges by about 2 meV.", "The undoped values hang on the gap, and the coefficient above all on the assumption that electrons and holes have the same relaxation time. At 300 K they hold only for a perfect crystal, since a real one's defects can outnumber so few carriers. At 300 K the coefficient can be tens of μV/K off, since the sums count no state over 18 kT from the Fermi level.", "Each mass is that of one parabolic band with as many holes and the same conductivity or Seebeck coefficient. Those are of the holes alone, and count the undoped crystal's own among them.", "The values without an axis are for grains of all orientations side by side.", "While one sign of carrier conducts, the coefficient depends on how the relaxation time changes with energy, and not on its length. The second set of values has scattering in proportion to the density of states, which in doped crystals missed measurements by more, nearly always falling short, and sometimes had the wrong sign.", "Doping only moves the Fermi level in the static crystal's bands, which is crude at 10²¹ per cm³. Phonon drag and polarons are left out, and whether the crystal can be so doped or so heated isn't calculated."], "caution": "Some of these results are doubtful; see the notes after them.", "structure": {"cell": {"a": 4.156, "c": 20.303}, "sites": [["Hg", "3a", 0, 0, 0], ["Cd", "3a", 0, 0, 0.4991], ["S", "3a", 0, 0, 0.1258], ["S", "3a", 0, 0, 0.624]], "relaxed_in": "r²SCAN+rVV10", "starting_structure": "a calculated one from the Alexandria database"}, "values": {"net_doping_per_cm3": [1e+18, 1e+19, 1e+20, 1e+21], "seebeck_coefficient_microvolt_per_K": {"300 K": [556, 361, 185, 60], "600 K": [536, 467, 276, 110], "900 K": [-119, 419, 328, 149]}, "seebeck_coefficient_with_scattering_by_density_of_states_microvolt_per_K": {"300 K": [454, 264, 117, 34], "600 K": [-464, 279, 206, 73], "900 K": [-268, -339, 178, 106]}, "seebeck_coefficient_by_axis_microvolt_per_K": {"a": {"300 K": [549, 354, 179, 60], "600 K": [542, 462, 271, 110], "900 K": [-105, 423, 325, 148]}, "c": {"300 K": [585, 389, 209, 62], "600 K": [514, 484, 291, 112], "900 K": [-154, 405, 336, 151]}}, "conductivity_over_relaxation_time_1e18_per_ohm_m_s": {"300 K": [0.033, 0.33, 3.2, 31], "600 K": [0.036, 0.32, 3.1, 30], "900 K": [0.24, 0.34, 3.0, 29]}, "conductivity_over_relaxation_time_by_axis_1e18_per_ohm_m_s": {"a": {"300 K": [0.041, 0.4, 3.8, 34], "600 K": [0.041, 0.37, 3.6, 33], "900 K": [0.26, 0.39, 3.4, 32]}, "c": {"300 K": [0.019, 0.19, 2.0, 24], "600 K": [0.025, 0.22, 2.2, 23], "900 K": [0.21, 0.26, 2.2, 22]}}, "undoped_seebeck_coefficient_microvolt_per_K": {"300 K": -680, "600 K": -316, "900 K": -198}, "undoped_seebeck_coefficient_with_scattering_by_density_of_states_microvolt_per_K": {"300 K": -812, "600 K": -378, "900 K": -238}, "undoped_seebeck_coefficient_by_axis_microvolt_per_K": {"a": {"300 K": -650, "600 K": -304, "900 K": -190}, "c": {"300 K": -752, "600 K": -346, "900 K": -219}}, "undoped_conductivity_over_relaxation_time_1e18_per_ohm_m_s": {"300 K": 8.6e-05, "600 K": 0.035, "900 K": 0.31}, "undoped_conductivity_over_relaxation_time_by_axis_1e18_per_ohm_m_s": {"a": {"300 K": 9.2e-05, "600 K": 0.037, "900 K": 0.33}, "c": {"300 K": 7.6e-05, "600 K": 0.031, "900 K": 0.28}}, "undoped_carriers_of_each_sign_per_cm3": {"300 K": 230000000000000.0, "600 K": 1.1e+17, "900 K": 1.2e+18}, "fermi_level_below_the_valence_band_top_eV": {"300 K": [-0.09, -0.03, 0.05, 0.2], "600 K": [-0.25, -0.13, 0.0, 0.19], "900 K": [-0.39, -0.26, -0.07, 0.16]}, "conductivity_mass_in_electron_masses": {"300 K": [0.85, 0.85, 0.87, 0.91], "600 K": [0.89, 0.89, 0.9, 0.94], "900 K": [0.92, 0.92, 0.93, 0.97]}, "seebeck_mass_in_electron_masses": {"300 K": [1.6, 1.6, 1.8, 2.1], "600 K": [1.9, 1.9, 1.9, 2.0], "900 K": [2.0, 2.0, 2.0, 2.0]}, "highest_power_factor_over_relaxation_time_1e10_W_per_m_K2_s": {"300 K": 13, "600 K": 37, "900 K": 64}, "doping_at_that_power_factor_per_cm3": {"300 K": 3e+20, "600 K": 7e+20, "900 K": 1e+21}, "seebeck_coefficient_at_that_power_factor_microvolt_per_K": {"300 K": 111, "600 K": 134, "900 K": 149}, "gap_of_these_bands_eV": 0.51}, "ground_state": {"method": "r²SCAN+rVV10", "program": "dft", "energy_above_hull_meV_per_atom": 25, "magnetic_order": "none"}, "notes_on_the_results": {"notes": ["The undoped crystal's own electrons and holes change the coefficient by 10 μV/K or more up to 10¹⁸ per cm³ at 600 K and up to 10¹⁹ at 900 K, and the second set's often at heavier doping and lower temperature too. Those values, of which some even have their sign reversed, hang on the gap, and on giving electrons and holes the same relaxation time. r²SCAN usually makes a gap too narrow. HSE06 gives these bands a gap of 1.11 eV.", "The bands have a gap of 0.51 eV, against a gap of 0.54 eV without spin–orbit coupling.", "Within 0.3 eV of their top, the valence bands have maxima at Γ (one valley), at Γ (one valley, 0.04 eV lower) and at Γ (one valley, 0.08 eV lower).", "The highest power factor is sought among the dopings of 10¹⁷ to 10²¹ per cm³ that give the coefficient the carriers' own sign, and leave the Fermi level within 0.5 eV of the gap. At 900 K it is still rising at one of those limits.", "The remaining notes are on the crystal's structure and ground state.", "In r²SCAN+rVV10, a gap as narrow as this crystal's is often half the real one, or less."]}, "run_times": {"this_property": ["r²SCAN single point, 2 runs (4 atoms): 5 s (108 k-points) and 9 s (392 k-points) on 4 vCPUs (AMD EPYC).", "r²SCAN single point with band energies, 4 runs (4 atoms, 256 k-points): from 8 s (bands at 15 k-points) to 16 s (bands at 150 k-points) on 4 vCPUs (AMD EPYC), summing to 41 s.", "r²SCAN+SOC single point with band energies, 2 runs (4 atoms, 196 k-points): 11 s (bands at 48 k-points) and 11 s (bands at 18 k-points) on 4 vCPUs (AMD EPYC).", "r²SCAN+SOC single point with band energies, 2 runs (4 atoms, 196 k-points): 10 s (bands at 84 k-points) and 12 s (bands at 112 k-points) on 16 vCPUs (AMD EPYC).", "BoltzTraP2, band interpolation and Boltzmann transport (4 atoms, 12 bands, 242 irreducible k-points): 16 s on 4 vCPUs (Intel Xeon).", "BoltzTraP2, band interpolation and search for valleys (4 atoms, 12 bands, 242 irreducible k-points): 17 s on 4 vCPUs (Intel Xeon).", "Together these used 13 vCPU-minutes."]}}